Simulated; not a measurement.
{"formula": "SrZrO3", "space_group": "I4/mcm", "property": "surface energy and band edges", "of": {"face": "(0 0 1)", "terminations": ["ZrO2, with SrO at 2.09 Å beneath it as cut", "SrO, with ZrO2 at 2.09 Å beneath it as cut"]}, "method": {"name": "r²SCAN on a slab, with HSE06 for the band edges that are marked so", "program": "dft", "known_error": "In our tests on ten faces, ionisation energies were on average 0.4 eV off in HSE06 and 0.8 in r²SCAN, and up to 1.1 and 1.7 too low (MgO), and seven faces' affinities 0.3 and 0.4 eV off on average, and up to 0.9 and 1.2; the surface energy is untested."}, "notes": ["The band edges are the crystal's own, and leave out the face's states in the gap, which either side may hold.", "The slab's two sides differ, so its energy and stress are their means, and any pair of numbers is in the order of the terminations.", "The slab is bare and stoichiometric. A learned potential (PET-OMat) chose its cut and starting positions, from which r²SCAN relaxed it, with its middle held. A reconstruction may have been missed.", "The remaining notes are on the crystal's structure and ground state.", "A real form can lie above another if it is made at high pressure or temperature. DFT can also misrank two forms, as r²SCAN puts rutile above anatase, and hcp Co above bcc.", "The gap in r²SCAN is typically 20 to 30% too narrow, by our tests."], "values": {"mean_surface_energy_J_per_m2": 1.27, "ionisation_energy_eV": [5.52, 4.41], "electron_affinity_eV": [1.29, 0.17], "ionisation_energy_hse06_eV": [6.11, 5.05], "electron_affinity_hse06_eV": [0.88, -0.17], "filled_surface_states_above_valence_top_eV": 0.78, "mean_tensile_surface_stress_averaged_over_directions_N_per_m": 0.7, "outer_atoms_move_out_from_slab_middle_A": [{"Zr": -0.11, "O": -0.1}, {"O": 0.0, "Sr": -0.18}]}, "structure": {"cell": {"a": 5.771, "c": 8.358}, "sites": [["Sr", "4b", 0, 0.5, 0.25], ["Zr", "4c", 0, 0, 0], ["O", "4a", 0, 0, 0.25], ["O", "8h", 0.192, 0.692, 0]], "relaxed_in": "r²SCAN", "starting_structure": "a calculated one from the Materials Project", "slab": {"atoms": 50, "thickness_A": 20.9, "surface_cell": {"a": 5.77, "b": 5.77, "gamma": 90.0}}}, "ground_state": {"method": "r²SCAN", "program": "dft", "energy_above_hull_meV_per_atom": 10, "magnetic_order": "none"}, "notes_on_the_results": {"notes": ["The cut breaks 12.0 Sr–O (2.61 Å) and 6.0 Zr–O (2.09 Å) bonds per nm², besides 12.0 Sr–O (3.27 Å) contacts, for the two new faces together.", "The remaining notes are on the crystal's structure and ground state.", "The crystal lies 10 meV per atom above another structure of this formula, a measured one (COD 1528398) in space group Pnma."]}, "run_times": {"this_property": ["The learned potential PET-OMat, first guess at the structure, which DFT may not use (10 atoms): 7 s on 4 vCPUs (Intel Xeon).", "The learned potential PET-OMat, screening and relaxations of candidate slabs, 3 runs (at most 128 atoms): from 97 s (1 face) to 10 min (12 faces) on 16 vCPUs, summing to 14 min.", "r²SCAN single point, 5 runs (cell with vacuum): from 19 s (50 atoms, 16 k-points) to 61 s (100 atoms, 8 k-points) on 16 vCPUs (AMD EPYC), summing to 2.5 min.", "r²SCAN single point, 9 runs: from 6 s (10 atoms, 96 k-points) to 55 s (50 atoms, 16 k-points, cell with vacuum) on 4 vCPUs (AMD EPYC), summing to 3.7 min.", "r²SCAN relaxation in a fixed cell, 6 runs (cell with vacuum): from 10 s (30 atoms, 9 k-points, 6 steps) to 1.8 min (100 atoms, 6 k-points, 8 steps) on 16 vCPUs (AMD EPYC), summing to 3.2 min.", "r²SCAN single point with band energies, 3 runs (cell with vacuum): from 28 s (50 atoms, 16 k-points, bands at 17 k-points) to 2.0 min (100 atoms, 8 k-points, bands at 18 k-points) on 16 vCPUs (AMD EPYC), summing to 3.1 min.", "r²SCAN single point with band energies (10 atoms, 75 k-points, bands at 1 k-point): 3 s on 4 vCPUs (AMD EPYC).", "HSE06 single point with band energies (10 atoms, 75 k-points, bands at 3 k-points): 12 s on 16 vCPUs (AMD EPYC).", "HSE06 single point, 3 runs (cell with vacuum): from 1.9 min (30 atoms, 9 k-points) to 88 min (60 atoms, 6 k-points) on 16 vCPUs (AMD EPYC), summing to 93 min.", "Together these used 31 vCPU-hours.", "These runs were for 3 cuts of its faces together."]}}